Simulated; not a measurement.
{"formula": "LiMgInBr6", "space_group": "P-31c", "property": "electric field gradients and quadrupole couplings", "method": {"name": "r²SCAN+rVV10", "program": "dft", "known_error": "In our tests on 74 crystals, 83 quadrupole couplings of various elements lay typically 10% from the measured ones, and within 25% four times in five, though small ones can be far off."}, "notes": ["The gradients are for atoms at rest. Vzz is the tensor's principal value of largest size. A coupling is the size of eQVzz/h, for the isotope's tabulated quadrupole moment Q (Stone, IAEA, INDC(NDS)-0833, 2021).", "Spin–orbit coupling is left out, which can move the gradients at and beside In. In our tests it moved some heavy elements' by next to nothing, and Bi's in Bi₂Se₃ by over half.", "The remaining notes are on the crystal's structure and ground state.", "The gap of a halide in r²SCAN+rVV10 is typically 25 to 35% too narrow, by our tests."], "caution": "Some of these results are doubtful; see the notes after them.", "structure": {"cell": {"a": 6.693, "c": 12.37}, "sites": [["Li", "2b", 0, 0, 0], ["Mg", "2c", "1/3", "2/3", 0.25], ["In", "2d", "2/3", "1/3", 0.25], ["Br", "12i", 0.0027, 0.3457, 0.1266]], "relaxed_in": "r²SCAN+rVV10", "starting_structure": "a calculated one from the Alexandria database"}, "values": {"sites": {"Li": {"Vzz_1e21_V_per_m2": -0.022, "asymmetry": 0.0, "isotope": "7Li", "quadrupole_coupling_size_MHz": 0.021, "highest_NQR_line_MHz": 0.011}, "Mg": {"Vzz_1e21_V_per_m2": 0.028, "asymmetry": 0.0, "isotope": "25Mg", "quadrupole_coupling_size_MHz": 0.137, "highest_NQR_line_MHz": 0.041}, "In": {"Vzz_1e21_V_per_m2": 0.38, "asymmetry": 0.0, "isotope": "115In", "quadrupole_coupling_size_MHz": 7.04, "highest_NQR_line_MHz": 1.17}, "Br": {"Vzz_1e21_V_per_m2": -23.3, "asymmetry": 0.89, "Vzz_axis": "at 84° to its shortest bond (to Mg)", "isotope": "79Br", "quadrupole_coupling_size_MHz": 174, "highest_NQR_line_MHz": 97.7}}}, "ground_state": {"method": "r²SCAN+rVV10", "program": "dft", "energy_above_hull_meV_per_atom": 25, "magnetic_order": "none"}, "notes_on_the_results": {"notes": ["By Löwdin's projections, Br's p orbital along the axis of Vzz holds 1.95 electrons, and the two across it 1.78 each on average. These counts move charge from anions to cations, so they compare only between sites with like neighbours, and to about 0.03 electron. In our tests an imbalance of under 0.2 electron followed the gradient poorly.", "Where the asymmetry is near 1, Vzz's sign and axis say little."]}, "run_times": {"this_property": ["r²SCAN+rVV10 single point with electric field gradients (18 atoms, 108 k-points): 19 s on 16 vCPUs (Intel Xeon).", "r²SCAN+rVV10 single point (18 atoms, 108 k-points): 11 s on 16 vCPUs (Intel Xeon).", "Together these used 8.0 vCPU-minutes."]}}